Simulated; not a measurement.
{"material": "TiN(001) on ThO₂(110) (fluorite structure)", "family": "metal films on oxides and halides", "design": {"metal": "TiN(001)", "substrate": "ThO2(110)"}, "interface": "TiN(001) on ThO₂(110) (fluorite structure)", "metal_structure": "rock salt", "model": "A clean film on a clean face, at 0 K. It is strained to a common cell with at least six of its atoms to a layer, and never to a smaller one or a multiple of that, even where the two lattices match, so it usually meets the face at many different sites. The work of adhesion is the work to part them, or twice the metal's surface energy if that is less. The contact angle follows from it by the Young–Dupré equation.", "method": "r²SCAN+rVV10 with PAW at 450 eV, in the DFT code. The learned potential PET-MAD searched for the face's reconstruction and the film's placing, and DFT relaxed the lowest that it found, with the ceramic's lower half held and the film's outer layers rigid. There is no dipole correction. Each material's crystal and surface energy, and an insulator's band edges, were calculated once beforehand, and aren't among this design's timed runs.", "check_against_measurements": {"summary": "The work of adhesion was compared with published wetting, mostly read at second hand (Harding 1970, Ogino 1973, Li 1992, Gladkikh 2015, and others). Nearly all is of liquid drops, whose works were divided by 0.78, the median ratio of the liquids' measured tensions to the calculated surface energies. On 46 pairs, changes were 0.73 J/m² off, against 0.84 for predicting none, but changes of substrate alone were no better than predicting none, and Fe, Co and Ni on silica came out about 1 J/m² too low. So the least change is supported only for a change of metal. A single contact angle, fitted to all pairs, does better, at 0.60. Pairs that reacted in the laboratory were left out, though some are allowed here, such as Ti on MgO. The angle was not scored, and the height and the barrier are unchecked. Three pairs that were found later, on Y₂O₃ and BaTiO₃, were missed by 0.4 to 0.6 J/m², and leave those figures nearly as they are. Only 16 of the listed crystals were compared, so the rest are unchecked, as are films of Sb, Bi and compounds.", "properties": {"work of adhesion": {"bar": "missed, with an error in a change of 0.73 J/m² where at most 0.45 was allowed, and 73% of signs right where 80% were needed", "least_change_taken_as_resolved": "0.8 J/m²"}}, "failed": {"a work of adhesion's change between two substrates": "an error in a change of 0.68 J/m², against a bar of 0.45 and 0.60 for predicting no change"}}, "known_limit": "The work to part is the strained film's, while the metal's surface energy is the unstrained one. The contact angle, the cap on the work of adhesion and any interface energy therefore mix the two, and may be biased where the strain changes the film's area by over 5%, as it does in this cell. The size of that bias wasn't calculated.", "warnings": ["The film is perfectly ordered, and none of its elements is let gather at a face. Its contact angle is only formal."], "work_of_adhesion_J_per_m2": 1.15, "work_to_part_J_per_m2": 1.15, "work_to_part_before_sides_relax_J_per_m2": 1.72, "work_to_part_by_PET_MAD_J_per_m2": 0.53, "given_back_as_sides_relax_J_per_m2": {"film": 0.41, "ceramic": 0.16}, "contact_angle_degrees": 111, "metal_surface_energy_J_per_m2": 1.78, "ceramic_surface_energy_mean_of_both_faces_J_per_m2": 1.63, "first_layer_above_highest_ceramic_atom_angstrom": 2.37, "first_layer_to_nearest_ceramic_atom": {"N–O": {"least_angstrom": 2.9, "mean_angstrom": 3.03, "film_atoms": 8, "film_atoms_near_the_least": 7, "near_means_within_angstrom": 0.35}, "N–Th": {"least_angstrom": 2.44, "mean_angstrom": 3.37, "film_atoms": 8, "film_atoms_near_the_least": 3, "near_means_within_angstrom": 0.35}, "Ti–O": {"least_angstrom": 2.24, "mean_angstrom": 2.71, "film_atoms": 8, "film_atoms_near_the_least": 4, "near_means_within_angstrom": 0.35}, "Ti–Th": {"least_angstrom": 3.21, "mean_angstrom": 3.25, "film_atoms": 8, "film_atoms_near_the_least": 8, "near_means_within_angstrom": 0.35}}, "in_the_top_angstrom_of_a_cell_of_the_bare_face": "2 O and 1 Th", "area_angstrom2": 66.2, "film_principal_strains": [-0.0083, -0.065], "angle_as_laid_between_film_shortest_in_plane_bond_and_face_shortest_repeat_degrees": 43.3, "k_mesh": [5, 2, 1], "electron_barrier_with_HSE06_edges_eV": 2.13, "ceramic_HSE06_gap_on_its_mesh_eV": 6.26, "barrier_range_over_the_middle_atoms_eV": 0.3, "barrier_definition": "The bulk's HSE06 conduction edge, lined up on the electrostatic potential at the slab's middle atoms, less the slab's r²SCAN+rVV10 Fermi level. The range is the span of those atoms' line-ups. That span is between single sites of a thin, relaxed slab, and isn't the mean's error. In 173 test designs the innermost atoms alone moved the mean by at most about 0.25 eV.", "bulk_HSE06_and_r2SCAN_edges_seconds_on_16_CPUs": 8, "structure_relaxed_by_PET_MAD": {"cell_angstrom": [[0.0, 5.587, 0.0], [-11.852, 0.0, 0.0], [0.0, 0.0, 27.888]], "elements": ["O", "O", "O", "Th", "Th", "Th", "O", "O", "O", "O", "O", "O", "Th", "Th", "Th", "O", "O", "O", "O", "O", "O", "Th", "Th", "Th", "O", "O", "O", "O", "O", "O", "Th", "Th", "Th", "O", "O", "O", "O", "O", "O", "Th", "Th", "Th", "O", "O", "O", "Ti", "Ti", "Ti", "Ti", "Ti", "Ti", "Ti", "Ti", "N", "N", "N", "N", "N", "N", "N", "N", "Ti", "Ti", "Ti", "Ti", "Ti", "Ti", "Ti", "Ti", "N", "N", "N", "N", "N", "N", "N", "N", "Ti", "Ti", "Ti", "Ti", "Ti", "Ti", "Ti", "Ti", "N", "N", "N", "N", "N", "N", "N", "N", "Ti", "Ti", "Ti", "Ti", "Ti", "Ti", "Ti", "Ti", "N", "N", "N", "N", "N", "N", "N", "N"], "positions_angstrom": [[-5.926, 4.272, 5.5], [-1.975, 4.272, 5.5], [-9.876, 4.272, 5.5], [-7.9, 0.001, 5.588], [-3.95, 0.001, 5.588], [-11.851, 0.001, 5.588], [-5.926, 1.316, 5.5], [-1.975, 1.316, 5.5], [-9.876, 1.316, 5.5], [-7.901, 1.381, 7.403], [-3.95, 1.381, 7.403], [-11.851, 1.381, 7.403], [-5.925, 2.794, 7.338], [-1.975, 2.794, 7.338], [-9.876, 2.794, 7.338], [-7.901, 4.206, 7.403], [-3.95, 4.206, 7.403], [-11.851, 4.206, 7.403], [-5.926, 4.19, 9.384], [-1.975, 4.19, 9.384], [-9.876, 4.19, 9.384], [-7.901, 0.0, 9.384], [-3.95, 0.0, 9.384], [0.0, 0.0, 9.384], [-5.926, 1.397, 9.384], [-1.975, 1.397, 9.384], [-9.876, 1.397, 9.384], [-7.908, 1.447, 11.307], [-3.965, 1.416, 11.357], [-11.836, 1.418, 11.361], [-5.94, 2.772, 11.404], [-1.975, 2.807, 11.412], [-9.864, 2.776, 11.404], [-7.904, 4.203, 11.386], [-4.066, 4.23, 11.431], [-11.737, 4.233, 11.424], [-6.097, 4.144, 13.662], [-1.972, 4.278, 13.17], [-9.736, 4.153, 13.656], [-7.906, 0.07, 13.201], [-3.911, 0.038, 13.233], [-11.883, 0.035, 13.236], [-5.922, 1.301, 13.281], [-1.979, 1.33, 13.203], [-9.881, 1.311, 13.313], [-12.412, 4.072, 16.18], [-9.493, 4.067, 15.612], [-6.362, 4.065, 15.613], [-15.301, 4.072, 16.189], [-12.415, 6.905, 16.203], [-9.463, 6.91, 15.983], [-6.393, 6.907, 16.004], [-15.298, 6.904, 16.21], [-10.96, 5.494, 15.859], [-7.925, 5.484, 15.742], [-4.897, 5.494, 15.868], [-13.858, 5.493, 15.942], [-10.946, 2.695, 15.923], [-7.926, 2.702, 15.822], [-4.913, 2.695, 15.936], [-13.858, 2.694, 15.996], [-13.856, 5.485, 18.172], [-10.86, 5.482, 18.1], [-7.933, 5.477, 17.989], [-5.003, 5.482, 18.11], [-13.856, 2.696, 18.197], [-10.854, 2.697, 18.126], [-7.932, 2.699, 18.028], [-5.009, 2.697, 18.135], [-12.358, 4.09, 18.163], [-9.398, 4.09, 18.041], [-6.462, 4.09, 18.048], [-15.352, 4.09, 18.168], [-12.361, 6.882, 18.172], [-9.395, 6.879, 18.064], [-6.465, 6.878, 18.071], [-15.349, 6.882, 18.176], [-12.375, 4.091, 20.276], [-9.412, 4.091, 20.276], [-6.449, 4.091, 20.276], [-15.338, 4.091, 20.276], [-12.375, 6.884, 20.276], [-9.412, 6.884, 20.276], [-6.449, 6.884, 20.276], [-15.338, 6.884, 20.276], [-10.893, 5.487, 20.276], [-7.93, 5.487, 20.276], [-4.967, 5.487, 20.276], [-13.856, 5.487, 20.276], [-10.893, 2.694, 20.276], [-7.93, 2.694, 20.276], [-4.967, 2.694, 20.276], [-13.856, 2.694, 20.276], [-13.856, 5.487, 22.388], [-10.893, 5.487, 22.388], [-7.93, 5.487, 22.388], [-4.967, 5.487, 22.388], [-13.856, 2.694, 22.388], [-10.893, 2.694, 22.388], [-7.93, 2.694, 22.388], [-4.967, 2.694, 22.388], [-12.375, 4.091, 22.388], [-9.412, 4.091, 22.388], [-6.449, 4.091, 22.388], [-15.338, 4.091, 22.388], [-12.375, 6.884, 22.388], [-9.412, 6.884, 22.388], [-6.449, 6.884, 22.388], [-15.338, 6.884, 22.388]]}, "structure_relaxed_by_DFT": {"cell_angstrom": [[0.0, 5.587, 0.0], [-11.852, 0.0, 0.0], [0.0, 0.0, 27.888]], "elements": ["O", "O", "O", "Th", "Th", "Th", "O", "O", "O", "O", "O", "O", "Th", "Th", "Th", "O", "O", "O", "O", "O", "O", "Th", "Th", "Th", "O", "O", "O", "O", "O", "O", "Th", "Th", "Th", "O", "O", "O", "O", "O", "O", "Th", "Th", "Th", "O", "O", "O", "Ti", "Ti", "Ti", "Ti", "Ti", "Ti", "Ti", "Ti", "N", "N", "N", "N", "N", "N", "N", "N", "Ti", "Ti", "Ti", "Ti", "Ti", "Ti", "Ti", "Ti", "N", "N", "N", "N", "N", "N", "N", "N", "Ti", "Ti", "Ti", "Ti", "Ti", "Ti", "Ti", "Ti", "N", "N", "N", "N", "N", "N", "N", "N", "Ti", "Ti", "Ti", "Ti", "Ti", "Ti", "Ti", "Ti", "N", "N", "N", "N", "N", "N", "N", "N"], "positions_angstrom": [[-5.926, 4.272, 5.5], [-1.975, 4.272, 5.5], [-9.876, 4.272, 5.5], [-7.9, 0.001, 5.588], [-3.95, 0.001, 5.588], [-11.851, 0.001, 5.588], [-5.926, 1.316, 5.5], [-1.975, 1.316, 5.5], [-9.876, 1.316, 5.5], [-7.901, 1.381, 7.403], [-3.95, 1.381, 7.403], [-11.851, 1.381, 7.403], [-5.925, 2.794, 7.338], [-1.975, 2.794, 7.338], [-9.876, 2.794, 7.338], [-7.901, 4.206, 7.403], [-3.95, 4.206, 7.403], [-11.851, 4.206, 7.403], [-5.926, 4.19, 9.384], [-1.975, 4.19, 9.384], [-9.876, 4.19, 9.384], [-7.901, 0.0, 9.384], [-3.95, 0.0, 9.384], [0.0, 0.0, 9.384], [-5.926, 1.397, 9.384], [-1.975, 1.397, 9.384], [-9.876, 1.397, 9.384], [-7.902, 1.414, 11.316], [-4.005, 1.388, 11.375], [-11.798, 1.389, 11.37], [-5.942, 2.786, 11.424], [-1.975, 2.787, 11.429], [-9.862, 2.786, 11.418], [-7.903, 4.16, 11.313], [-4.007, 4.187, 11.375], [-11.796, 4.185, 11.371], [-5.998, 4.197, 13.438], [-1.973, 4.246, 13.217], [-9.811, 4.197, 13.442], [-7.903, -0.013, 13.16], [-3.959, -0.009, 13.208], [-11.844, -0.01, 13.205], [-5.988, 1.353, 13.431], [-1.973, 1.313, 13.212], [-9.82, 1.353, 13.429], [-12.418, 4.137, 16.038], [-9.492, 4.138, 15.656], [-6.344, 4.138, 15.665], [-15.276, 4.136, 16.046], [-12.42, 6.978, 16.044], [-9.494, 6.978, 15.664], [-6.341, 6.978, 15.67], [-15.275, 6.978, 16.051], [-10.974, 5.558, 15.726], [-7.918, 5.558, 15.599], [-4.864, 5.558, 15.733], [-13.848, 5.558, 15.855], [-10.967, 2.764, 15.789], [-7.918, 2.763, 15.664], [-4.872, 2.764, 15.796], [-13.847, 2.764, 15.937], [-13.844, 5.556, 18.037], [-10.848, 5.556, 17.914], [-7.92, 5.556, 17.713], [-4.993, 5.556, 17.921], [-13.844, 2.762, 18.061], [-10.837, 2.762, 17.954], [-7.92, 2.763, 17.791], [-5.004, 2.762, 17.958], [-12.343, 4.158, 18.026], [-9.38, 4.162, 17.879], [-6.461, 4.162, 17.882], [-15.348, 4.158, 18.029], [-12.342, 6.953, 18.028], [-9.379, 6.949, 17.885], [-6.462, 6.949, 17.887], [-15.348, 6.953, 18.031], [-12.364, 4.157, 20.131], [-9.402, 4.157, 20.131], [-6.439, 4.157, 20.131], [-15.327, 4.157, 20.131], [-12.364, 6.95, 20.131], [-9.402, 6.95, 20.131], [-6.439, 6.95, 20.131], [-15.327, 6.95, 20.131], [-10.883, 5.554, 20.131], [-7.92, 5.554, 20.131], [-4.957, 5.554, 20.131], [-13.846, 5.554, 20.131], [-10.883, 2.76, 20.131], [-7.92, 2.76, 20.131], [-4.957, 2.76, 20.131], [-13.846, 2.76, 20.131], [-13.846, 5.554, 22.244], [-10.883, 5.554, 22.244], [-7.92, 5.554, 22.244], [-4.957, 5.554, 22.244], [-13.846, 2.76, 22.244], [-10.883, 2.76, 22.244], [-7.92, 2.76, 22.244], [-4.957, 2.76, 22.244], [-12.364, 4.157, 22.244], [-9.402, 4.157, 22.244], [-6.439, 4.157, 22.244], [-15.327, 4.157, 22.244], [-12.364, 6.95, 22.244], [-9.402, 6.95, 22.244], [-6.439, 6.95, 22.244], [-15.327, 6.95, 22.244]]}, "run_times": ["search of a film's placings with PET-MAD (109 atoms): 110 s on 16 vCPUs (AMD EPYC).", "r²SCAN+rVV10 relaxation of a slab, 5 runs (45 to 109 atoms): 18 to 1,021 s each on 16 vCPUs (AMD EPYC).", "r²SCAN+rVV10 levels of a slab (109 atoms): 59 s on 16 vCPUs (AMD EPYC)."]}